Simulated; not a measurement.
{"formula": "Ta4Ir5Sb5", "space_group": "I-4", "property": "Raman spectrum", "method": {"name": "harmonic modes at Γ, from force constants, Born charges and Raman tensors by perturbation theory in r²SCAN, with Placzek's formula for a powder's areas at 532 nm and 300 K, off resonance", "program": "The DFT code, with our own scripts for the modes, their symmetries and their areas", "known_error": "In our tests on 40 insulators, half of 110 measured Raman lines were met within 1.4%, and nine in ten within 7%; the line of largest area was the one that is measured strongest in 8 of 10 crystals (whose spectra we took from memory), and no efficiency was set against a measured one."}, "notes": ["Strongest means of largest area. Widths aren't calculated, and a narrow line may stand taller.", "Only a few kinds of bond are examined in naming a mode's motion, so it may also stretch others.", "Stability away from Γ wasn't calculated.", "The values leave out spin–orbit coupling."], "caution": "Some of these results are doubtful; see the notes after them.", "structure": {"cell": {"a": 9.732, "c": 6.221}, "sites": [["Ta", "8g", 0.0974, 0.1983, 0.2538], ["Ir", "2a", 0, 0, 0], ["Ir", "8g", 0.1089, 0.715, 0.4758], ["Sb", "2c", 0, 0.5, 0.25], ["Sb", "8g", 0.089, 0.2185, 0.7572]], "relaxed_in": "r²SCAN", "starting_structure": "a calculated one from the Open Quantum Materials Database"}, "values": {"lines_allowed_by_symmetry": 29, "strongest_line_cm-1": 114, "strongest_line_percent_of_area": 16, "strongest_line_efficiency_1e-9_per_cm_per_sr": 1100, "total_efficiency_1e-9_per_cm_per_sr": 6800, "lines": [{"frequency_cm-1": 91, "symmetry": "B", "area_percent_of_strongest": 7, "kinetic_energy_and_motion": "Ir 48%, Sb 37%"}, {"frequency_cm-1": 100, "symmetry": "A", "area_percent_of_strongest": 4, "kinetic_energy_and_motion": "Ir 65%, Sb 17%, Ta 17%"}, {"frequency_cm-1": 105, "symmetry": "E", "area_percent_of_strongest": 18, "kinetic_energy_and_motion": "Ir 64%, Sb 31%"}, {"frequency_cm-1": 112, "symmetry": "A", "area_percent_of_strongest": "<1", "kinetic_energy_and_motion": "Ta 35%, Sb 34%, Ir 30%"}, {"frequency_cm-1": 112, "symmetry": "B", "area_percent_of_strongest": 5, "kinetic_energy_and_motion": "Sb 70%, Ir 24%"}, {"frequency_cm-1": 114, "symmetry": "E", "area_percent_of_strongest": 6, "kinetic_energy_and_motion": "Ta 36%, Ir 35%, Sb 29%"}, {"frequency_cm-1": 114, "symmetry": "A", "area_percent_of_strongest": 100, "kinetic_energy_and_motion": "Sb 50%, Ta 31%, Ir 19%"}, {"frequency_cm-1": 129, "symmetry": "B", "area_percent_of_strongest": 19, "kinetic_energy_and_motion": "Ta 53%, Sb 33%"}, {"frequency_cm-1": 131, "symmetry": "E", "area_percent_of_strongest": 92, "kinetic_energy_and_motion": "Sb 52%, Ta 37%"}, {"frequency_cm-1": 132, "symmetry": "B", "area_percent_of_strongest": 23, "kinetic_energy_and_motion": "Ir 48%, Sb 38%"}, {"frequency_cm-1": 136, "symmetry": "A", "area_percent_of_strongest": 13, "kinetic_energy_and_motion": "Ir 76%"}, {"frequency_cm-1": 145, "symmetry": "E", "area_percent_of_strongest": 26, "kinetic_energy_and_motion": "Ta 44%, Ir 38%, Sb 18%"}, {"frequency_cm-1": 153, "symmetry": "B", "area_percent_of_strongest": 15, "kinetic_energy_and_motion": "Ir 48%, Sb 33%, Ta 20%"}, {"frequency_cm-1": 153, "symmetry": "A", "area_percent_of_strongest": 20, "kinetic_energy_and_motion": "Ta 59%, Sb 30%"}, {"frequency_cm-1": 153, "symmetry": "E", "area_percent_of_strongest": 4, "kinetic_energy_and_motion": "Ir 40%, Ta 33%, Sb 27%"}, {"frequency_cm-1": 164, "symmetry": "B", "area_percent_of_strongest": 21, "kinetic_energy_and_motion": "Ta 74%, Ir 20%"}, {"frequency_cm-1": 166, "symmetry": "E", "area_percent_of_strongest": 52, "kinetic_energy_and_motion": "Ir 45%, Ta 29%, Sb 26%"}, {"frequency_cm-1": 169, "symmetry": "A", "area_percent_of_strongest": 19, "kinetic_energy_and_motion": "Ta 75%, Ir 21%"}, {"frequency_cm-1": 180, "symmetry": "A", "area_percent_of_strongest": 14, "kinetic_energy_and_motion": "Sb 45%, Ta 28%, Ir 27%; stretches Ir–Sb"}, {"frequency_cm-1": 181, "symmetry": "B", "area_percent_of_strongest": 26, "kinetic_energy_and_motion": "Ir 62%, Ta 20%, Sb 19%; stretches Ir–Sb"}, {"frequency_cm-1": 188, "symmetry": "B", "area_percent_of_strongest": 17, "kinetic_energy_and_motion": "Ir 43%, Ta 32%, Sb 25%; stretches Ir–Sb"}, {"frequency_cm-1": 188, "symmetry": "E", "area_percent_of_strongest": 39, "kinetic_energy_and_motion": "Ir 43%, Sb 36%, Ta 21%; stretches Ir–Sb"}, {"frequency_cm-1": 200, "symmetry": "E", "area_percent_of_strongest": 13, "kinetic_energy_and_motion": "Sb 48%, Ir 28%, Ta 24%; stretches Ir–Sb"}, {"frequency_cm-1": 208, "symmetry": "B", "area_percent_of_strongest": 2, "kinetic_energy_and_motion": "Sb 54%, Ir 45%; stretches Ir–Sb"}, {"frequency_cm-1": 210, "symmetry": "E", "area_percent_of_strongest": 10, "kinetic_energy_and_motion": "Sb 48%, Ir 39%; stretches Ir–Sb"}, {"frequency_cm-1": 213, "symmetry": "A", "area_percent_of_strongest": 30, "kinetic_energy_and_motion": "Sb 44%, Ir 30%, Ta 26%; stretches Ir–Sb"}, {"frequency_cm-1": 217, "symmetry": "B", "area_percent_of_strongest": 5, "kinetic_energy_and_motion": "Sb 59%, Ta 33%"}, {"frequency_cm-1": 219, "symmetry": "E", "area_percent_of_strongest": 26, "kinetic_energy_and_motion": "Sb 59%, Ta 26%; stretches Ir–Sb"}, {"frequency_cm-1": 220, "symmetry": "A", "area_percent_of_strongest": "<1", "kinetic_energy_and_motion": "Sb 60%, Ir 21%, Ta 19%; stretches Ir–Sb"}], "optical_modes_by_where_symmetry_allows_them": {"Raman": "9A", "Raman and infrared": "10B + 10E"}, "mean_electronic_permittivity": 16.08}, "ground_state": {"method": "r²SCAN", "program": "dft", "energy_above_hull_meV_per_atom": 0, "magnetic_order": "none"}, "notes_on_the_results": {"notes": ["The line at 131 cm⁻¹ is 92% as strong as the strongest, so a small error could make them change places.", "In the vibration at 114 cm⁻¹, with the largest move of an atom taken as 0.1 Å, the first-order changes of length include −0.04 to +0.06 Å for Ta–Ir (2.58 to 2.67 Å long, and changing most at 2.67) and −0.09 to +0.02 Å for Ir–Sb (2.62 to 2.75 Å long, and changing most at 2.75).", "For the three strongest lines, the sites with at least 15% of the kinetic energy are: Sb2 (50%), Ta (31%) and Ir2 (19%) in the A line at 114 cm⁻¹; Sb2 (47%) and Ta (37%) in the E line at 131 cm⁻¹; Ta (29%), Ir2 (29%), Sb2 (19%) and Ir1 (17%) in the E line at 166 cm⁻¹. An element's sites are numbered in the structure's order.", "With a least direct gap of only 1.58 eV in r²SCAN, the Raman strengths are rough, and in our test a gap of 1.2 eV gave ZnO the wrong strongest line. They grow fast as a gap narrows, so any error in the gap shows in them, and a laser of 2.33 eV that is near the real gap, or above it, gives other strengths, by resonance.", "Polar modes are given at their transverse frequencies, with only the Raman area that is scattered within about 15 cm⁻¹ of those. Their longitudinal and oblique waves scatter at other frequencies, up to 232 cm⁻¹, and are left out of the lines, the total and the shares.", "The remaining notes are on the crystal's structure and ground state.", "Without spin–orbit coupling, a narrow gap in r²SCAN of a compound of Sb, Te, Hg or Tl can be too wide as well as too narrow."]}, "run_times": {"this_property": ["r²SCAN DFPT Γ-point phonons, permittivity and Born charges with their ground state (14 atoms, 48 k-points, further k-points of its own for the field's response): 42 s on 16 vCPUs (AMD EPYC).", "r²SCAN DFPT Raman tensors and χ⁽²⁾ with their ground state (14 atoms, 4×4×4 k-mesh, 6×6×6 k-mesh for the density and further k-points of its own for the field's response): 6.9 min on 16 vCPUs (Intel Xeon).", "Together these used 2.0 vCPU-hours."]}}